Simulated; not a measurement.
{"film": "amorphous In–Ga–Zn oxide (In:Ga:Zn = 1:2:1)", "defect": "one added H", "method": "Plane-wave PAW DFT in VASP 6.6.1, with the potentials In_d, Ga_d_GW, Zn, O and H, at 450 eV, in a periodic amorphous cell of about 72 metal atoms, made self-consistent at the one k-point (¼, ¼, ¼). Each run begins with a rough one in PBEsol, which in a charged cell gives a BRMIX warning, as it starts from neutral atoms. Every run is a single point at a structure that r²SCAN relaxed in our DFT code, in a cell that a learned potential had quenched. A defect's structure is a minimum from a search about one site. It needn't be the lowest there, nor its charge the stable one. The cell has one defect for about 100 O, and a uniform background cancels any charge. Its O are matched to the perfect film's by the least movement, which also names any vacant site, and a distance from the defect is from the nearest of that site and its H. r²SCAN and LAK are meta-GGAs, and HSE06 is a screened hybrid. A quadrupole coupling, as NMR sees it, is C_Q = eQV_zz/h, where V_zz is the largest principal value in size of the electric field gradient at the nucleus, with the atoms at rest and no spin. η is that tensor's asymmetry, from 0 to 1, and near 1 the sign of C_Q means little. Q is 2.85783 for ²H, −25.58 for ¹⁷O, 772 for ¹¹⁵In, 107 for ⁷¹Ga and 122 for ⁶⁷Zn, in mb (Pyykkö, Mol. Phys. 116, 1328, 2018), the last good to 8%. The cores are frozen, so their polarisation is left out. The atoms described are any H, any hydroxyl's O, the nearest metal to any H on metal and, where electrons are trapped, the nearby metal or pair of metals whose spheres gain most s electrons in r²SCAN. Beside an H, those must also match the metals that hold the electrons in our DFT code. If that leaves no O or no metal, the most changed one is added, which is that within 4 Å whose 1s level the defect moves most, up or down. In, Ga and Zn count as bonded to O within 2.65, 2.35 and 2.5 Å, and to H within 2.45, 2.2 and 2.25, and H to O within 1.3.", "film's_making": "The film is modelled by 8 cubic, periodic and stoichiometric cells of 171 atoms, with no surface and no hydrogen of their own. A learned potential cooled each from a melt, at 10 K/ps from 1,900 to 700 K, at no pressure. r²SCAN relaxed the cells to zero pressure, though a cube keeps a shear stress of about 1 GPa, and aged them: it put a vacancy (neutral, and +2) or a proton at each O, or a hydride beside each metal atom, relaxed, undid that and relaxed again, and kept any form that was over 0.04 eV lower with no O–O or metal–metal bond. A wider search can still find lower ones. A sputtered or ALD film isn't made so, and its structure may differ.", "known_errors": "Against PySCF's r²SCAN with all electrons in 11 small molecules, the gradients at In, Ga and Zn were on average 10 to 12% too small with the usual potentials, and 2 to 4% with semicore ones, which free the next s and p shells. With either they were about 4% too small at O, and 3% too large at H. In four cells of amorphous InGaZnO₄, semicore potentials raised In's by 10%, Ga's by 9% and Zn's by 4%. No value here is corrected for that. In five defects' cells with the usual potentials, a cutoff of 600 eV or four k-points moved an element's in r²SCAN by under 1% on average. No larger cell was tried, and no second code has repeated a film.", "lab_check": "Against seven measured couplings of Zn, Ga and O in crystalline oxides and hydroxides, r²SCAN's median miss was 20%, which misses our bar of 15%, LAK's 20% and HSE06's 18%. r²SCAN's were 20 to 26% too small at three Ga, 43% at the one Zn, and up to 17% too large at three O. With semicore potentials, which we tried afterwards, its median miss was 18%. We found none at In or H, or in a film.", "series": "Quadrupole couplings: added H atoms in amorphous In–Ga–Zn oxide (In:Ga:Zn = 1:2:1)", "cell": {"name": "cell 6, site 110", "atoms_with_no_defect": "In18 Ga36 Zn18 O99", "side_Å": 13.02, "film's_density_g/cm³": 5.66}, "charge": "+1", "hydrogen_is": "a hydroxyl", "atoms_within_4_Å_of_the_defect_or_described_below,_by_their_numbers_in_this_cell,_xyz_in_Å": "H 171: 0.00 0.00 0.00; O 132: 0.86 0.42 -0.14; O 110: -1.57 -0.34 1.27; Ga 47: 1.12 1.29 -1.77; Zn 61: -2.24 1.13 0.04; Zn 56: 2.31 -0.27 1.09; In 5: -0.51 0.79 2.67; O 79: -1.97 0.90 -1.83; O 93: 1.17 -1.61 2.04; O 81: -1.28 2.38 1.29; Ga 30: 0.60 -2.84 0.75; O 113: 1.65 -2.44 -0.72; O 92: 0.84 -0.14 -2.95; Ga 40: 0.91 -1.87 -2.29; O 148: 1.62 1.17 2.57; O 112: -1.26 -2.99 0.33; O 105: 0.10 2.79 -1.73; O 142: -0.91 -2.14 -2.37; Ga 41: -2.50 -1.93 1.25; Zn 59: -2.12 -0.72 -2.89; O 152: 3.80 -0.57 -0.05; O 77: 1.69 3.48 0.47; O 107: 2.89 1.70 -1.99; In 7: -0.43 3.94 0.10", "nuclei": [{"nucleus": "²H of atom 171", "is": "a hydroxyl's H", "neighbours_(and_how_many_O_each_metal_has)": "nearest O at 0.970 and 2.05 Å; its O has Ga at 1.87 Å (4 O), Zn at 2.02 Å (4 O)", "C_Q_MHz": {"r²SCAN": 0.278, "LAK": 0.278, "HSE06": 0.28}, "η": {"r²SCAN": 0.06, "LAK": 0.06, "HSE06": 0.06}}, {"nucleus": "¹⁷O of atom 132", "is": "a hydroxyl's O", "neighbours_(and_how_many_O_each_metal_has)": "Ga at 1.87 Å (4 O), Zn at 2.02 Å (4 O); H at 0.970 Å", "from_the_defect_Å": 0.97, "in_the_perfect_film": "Ga at 1.83 Å (4 O), Zn at 1.90 Å (4 O), In at 2.13 Å (5 O)", "moved_from_there_Å": 0.17, "in_the_perfect_film_in_r²SCAN": {"C_Q_MHz": 4.75, "η": 0.85}, "C_Q_MHz": {"r²SCAN": 7.16, "LAK": -7.25, "HSE06": 7.27}, "η": {"r²SCAN": 0.97, "LAK": 0.93, "HSE06": 0.95}}, {"nucleus": "¹¹⁵In of atom 5", "is": "the most changed metal within 4 Å", "neighbours": "O at 2.08, 2.16, 2.21, 2.25 and 2.33 Å; nearest metal Zn at 2.99 Å", "from_the_defect_Å": 2.83, "in_the_perfect_film": "O at 2.06, 2.07, 2.13, 2.22 and 2.39 Å; nearest metal Zn at 2.96 Å", "moved_from_there_Å": 0.86, "in_the_perfect_film_in_r²SCAN": {"C_Q_MHz": -323, "η": 0.18}, "C_Q_MHz": {"r²SCAN": -231, "LAK": -229, "HSE06": -244}, "η": {"r²SCAN": 0.19, "LAK": 0.19, "HSE06": 0.19}}], "other_atoms_within_4_Å": {"columns": "the atom (and its neighbours), its distance from the defect in Å, C_Q in MHz in the perfect film in r²SCAN, the same here in r²SCAN, LAK and HSE06, and η here in r²SCAN", "rows": ["O 110 (InGaZn) 2.05 -4.91 4.90 4.60 5.07 0.96", "Ga 47 (4 O) 2.46 13.7 17.5 17.5 18.0 0.51", "Zn 61 (4 O) 2.51 24.7 21.4 21.7 21.8 0.57", "Zn 56 (4 O) 2.57 -32.8 -23.8 -24.3 -24.9 0.56", "O 79 (GaZn2) 2.84 5.15 5.25 4.94 5.42 0.62", "O 93 (Ga2Zn, was InGa2Zn) 2.84 2.50 4.03 3.77 4.19 0.39", "O 81 (In2Zn2) 3.00 -1.94 -2.39 2.24 -2.62 0.98", "Ga 30 (4 O) 3.00 14.5 13.4 13.3 13.8 0.83", "O 113 (InGa2, was Ga2Zn) 3.03 -4.62 5.93 5.63 6.09 0.67", "O 92 (InGa2) 3.07 6.94 6.88 6.54 7.06 0.04", "Ga 40 (4 O) 3.09 -9.7 -14.0 -14.0 -14.7 0.10", "O 148 (In2GaZn, was In2Ga) 3.25 5.89 2.42 2.23 2.59 0.87", "O 112 (Ga3) 3.26 6.32 6.37 6.00 6.55 0.15", "O 105 (InGa2) 3.29 5.20 5.45 5.24 5.59 0.43", "O 142 (Ga2Zn) 3.32 4.85 4.81 4.39 5.05 0.11", "Ga 41 (4 O) 3.40 14.4 14.8 14.7 15.2 0.58", "Zn 59 (4 O) 3.66 13.2 11.8 11.9 12.1 0.56", "O 152 (InGaZn) 3.85 5.32 6.17 5.73 6.39 0.46", "O 77 (In2Ga) 3.90 5.26 5.31 4.97 5.57 0.37", "O 107 (InGa2) 3.90 4.47 4.71 4.48 4.88 0.24", "In 7 (6 O) 3.96 185 184 182 193 0.85"]}, "run_times": ["r²SCAN ground state, with core levels and field gradients, in VASP, 2 runs (171 to 172 atoms): 586 to 1,251 s each on 16 vCPUs (AMD EPYC).", "LAK ground state, with core levels and field gradients, in VASP (172 atoms): 1,045 s on 16 vCPUs (AMD EPYC).", "HSE06 ground state, with core levels and field gradients, in VASP (172 atoms): 4,530 s on 16 vCPUs (AMD EPYC)."]}